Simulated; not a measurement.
{"title": "First ligand exchange, on hydroxylated α-Al₂O₃(0001), with 15.3 bridging OH per nm²: RuCp₂ binds at O–H and loses Cp as CpH", "sort": "first ligand exchange", "process": "Steps of this sort occur in a precursor's half-cycle of atomic layer deposition. These molecules and this surface are one of many combinations that were calculated for comparison, and need not be a working process.", "equation": "O–H* + RuCp₂ → O–Ru(C₅H₅)* + CpH", "notation": "A star marks what is bound to the surface. Cp is cyclopentadienyl.", "surface": "hydroxylated α-Al₂O₃(0001), with 15.3 bridging OH per nm²", "molecules": ["RuCp₂, bis(cyclopentadienyl)ruthenium", "CpH, cyclopentadiene"], "series": [{"series": "on several surfaces: RuCp₂ binds at X–H and loses Cp as CpH", "what_changes": "the surface", "here": "hydroxylated α-Al₂O₃(0001), with 15.3 bridging OH per nm²"}, {"series": "on hydroxylated α-Al₂O₃(0001), with 15.3 bridging OH per nm²: M(C₅H₅)₂ binds at O–H and loses Cp as CpH", "what_changes": "the central atom M", "here": "Ru"}, {"series": "on hydroxylated α-Al₂O₃(0001), with 15.3 bridging OH per nm²: RuL₂ binds at O–H and loses L as HL", "what_changes": "the ligand L", "here": "Cp"}], "method": {"slab": "The slab was cut from the bulk crystal, with 4 Al–O₃–Al layers, of which the lowest is held. Each outer Al was replaced by three H. Its back is bare and relaxed. The cell has r²SCAN+rVV10's own lattice constants. For this record DFT relaxed all but the 35 held atoms of the slab's 154 (Al₄₉H₂₁O₈₄), in a periodic cell of 12.58 by 12.58 Å at 120° (1.37 nm²) that is 25 Å high.", "dft": "Plane-wave PAW DFT in our DFT code, with a cutoff of 540 eV (around which the plane waves fade out), the Γ point alone, Gaussian smearing of 0.01 eV and a dipole correction. Each gas is one molecule in a box, at the same cutoff. Structures were converged on r²SCAN+rVV10's own forces, to 0.03 eV/Å unless a doubt says otherwise, by our optimiser, in which a learned potential only chooses the next point. Each energy is then a single point with a search for lower electronic states, magnetic ones included. The values in HSE06-D3(BJ), rev-vdW-DF2, RPBE and ωB97M-V are such single points on r²SCAN+rVV10's structures, and not those methods' own minima or saddles. RPBE has no dispersion term, so can put a state that dispersion binds, as it does a large adsorbed molecule, far too high. The values on a finer k-mesh are single points on the same structures. VASP 6.6.1 repeated r²SCAN+rVV10's single points, with its own PAW datasets and a cutoff of 600 eV.", "search": "Paths were searched with the potential PET-MAD (PET-MAD-S 1.6, learned from r²SCAN without spin), with D3(BJ) added. From 28 choices of reacting atoms it relaxed 206 poses with the bonds half made, tried to climb from 32 of them to saddles, and drove the bonds from 20 other starts, and found 42 paths, repeats included. The choices were of these sorts: at an OH bonded to two Al, with that group's own hydrogen; at an OH bonded to two Al, with the proton of a neighbour, an OH bonded to two Al; at an OH bonded to two Al, with that group's own hydrogen, from a start that also touches an OH bonded to two Al. A second learned potential made 189 further searches for saddles and relaxed 200 poses of the adsorbed gas. The path that is given began as the second potential's proposal. 9 of the lowest paths were then tried in DFT. The record gives one that runs downhill from the gas if there is one, and otherwise the lowest, preferring those without side reactions. Each saddle has a negative curvature in DFT, and was followed down on both sides. A lower path, or another reaction altogether, may exist. Any barrier between the gas and the path's start wasn't searched for in DFT.", "zero_point_terms": "They are harmonic, from the vibrations of 18 atoms at and around the reacting bonds, with all the others held. Each is for r²SCAN+rVV10's own states, and needn't suit a method whose value is between others. None is given for a value whose free molecule isn't wholly among those atoms.", "warnings": "The optimiser's points go through the program's interface for dynamics, which can warn of a trajectory's energy whenever the search jumps to an unrelated structure. A real change of electronic state at a given structure shows against its single point, and is then listed as a doubt."}, "known_errors": ["This sort of step missed our check against measurements. Against 4 measured apparent activation energies, of silanes with silica's OH and of water with Al–CH₃, with zero-point terms added, r²SCAN+rVV10 was off by 0.27 eV on average (31% of their mean size), and too low in 2. On the same structures the error was 0.26 eV (30%) in HSE06-D3(BJ), 0.28 eV (33%) in rev-vdW-DF2, 0.48 eV (56%) in RPBE. Of 5 differences over 0.3 eV between those cases, r²SCAN+rVV10 had the right sign in 3, and was off by 0.45 eV (55%) on average. One reference was measured in supercritical CO₂, and one is our slope through two measured rates. No barrier of a metal precursor, or on a nitride, was checked. As a rough test of energies, one molecule's ligand exchanges in r²SCAN+rVV10 released this share of a whole cycle's measured heat, which includes the film's condensation: 72% for Al₂O₃.", "In 97 random steps of this kind, searched with one potential, a second search with twice the tries found a path more than 0.1 eV lower, or one with no barrier, in 16, where barriers averaged 0.9 eV. Three slower ones hadn't ended, and neither search can find a mechanism that wasn't among its routes.", "On our structures, mostly of non-metals, VASP's single points repeated 133 of r²SCAN+rVV10's barriers to 0.008 eV on average (1% of their mean size), and 159 reaction energies to 0.012 eV (1%). A finer k-mesh moved such values by under 0.01 eV on average (under 1%), and by 0.17 eV at most.", "Energies are electronic ones, extrapolated to no smearing, with no zero-point, thermal or entropy terms and no spin–orbit coupling. They hold for this slab and coverage, and the slab's size wasn't varied for this case."], "doubts": ["Some of these results are doubtful; see the notes after them."], "reacting_bonds": {"site_and_mechanism": "at an OH bonded to two Al, with that group's own hydrogen, from a start that also touches an OH bonded to two Al (as the search began, since a pair that it drew together doesn't meet on the path)", "bonds_to_form": ["H140–C156", "Ru155–O119"], "bonds_to_break": ["O119–H140"], "pairs_that_the_search_drew_together": ["Ru155–O127"], "bonds_free_to_break_or_stay": ["Ru155–C156", "Ru155–C157", "Ru155–C158", "Ru155–C159", "Ru155–C160"]}, "outcome": "Two saddles were found on the path.", "values": [{"quantity": "barrier", "definition": "The energy of saddle 2 less that of the path's start. It's the path's largest rise from a minimum to a later saddle.", "eV": {"r²SCAN+rVV10": 3.49, "HSE06-D3(BJ)": 3.77, "rev-vdW-DF2": 3.34, "RPBE": 3.89, "ωB97M-V": 3.78, "r²SCAN+rVV10 on a finer k-mesh": 3.49, "r²SCAN+rVV10 in VASP": 3.48}, "agreement": "The slab's 4 methods with dispersion span 0.44 eV, or 13% of r²SCAN+rVV10's value.", "zero_point_term_to_add_eV": {"r²SCAN+rVV10": -0.06}}, {"quantity": "saddle's energy from the gas", "definition": "The energy of saddle 2 less that of the reactants apart. It's negative where the saddle lies below the gas's level.", "eV": {"r²SCAN+rVV10": 2.66, "HSE06-D3(BJ)": 2.84, "rev-vdW-DF2": 2.64, "RPBE": 4.15, "ωB97M-V": 2.9, "r²SCAN+rVV10 on a finer k-mesh": 2.66, "r²SCAN+rVV10 in VASP": 2.64}, "agreement": "The slab's 4 methods with dispersion agree on the sign, and span 0.26 eV, or 10% of r²SCAN+rVV10's value. RPBE, without dispersion, has the same sign as r²SCAN+rVV10."}, {"quantity": "reverse barrier", "definition": "The energy of saddle 2 less that of the path's end. It's the largest such rise on the way back from the path's end.", "eV": {"r²SCAN+rVV10": 0.14, "HSE06-D3(BJ)": 0.21, "rev-vdW-DF2": 0.12, "RPBE": 0.22, "ωB97M-V": 0.2, "r²SCAN+rVV10 on a finer k-mesh": 0.13, "r²SCAN+rVV10 in VASP": 0.13}, "agreement": "The slab's 4 methods with dispersion span 0.09 eV, or 64% of r²SCAN+rVV10's value.", "zero_point_term_to_add_eV": {"r²SCAN+rVV10": 0.0}}, {"quantity": "largest rise", "definition": "Each method's own largest rise from one state to a later one, between the reactants and the products, among the states that it calculated. In r²SCAN+rVV10 it's from the path's start to saddle 2.", "eV": {"r²SCAN+rVV10": 3.49, "HSE06-D3(BJ)": 3.77, "rev-vdW-DF2": 3.34, "RPBE": 4.15, "ωB97M-V": 3.78, "r²SCAN+rVV10 on a finer k-mesh": 3.49, "r²SCAN+rVV10 in VASP": 3.48}, "agreement": "The slab's 4 methods with dispersion span 0.44 eV, or 13% of r²SCAN+rVV10's value.", "zero_point_term_to_add_eV": {"r²SCAN+rVV10": -0.06}}, {"quantity": "adsorption energy", "definition": "The energy of the path's start less that of the reactants apart. It's negative where the gas binds, before it reacts. Only places near the reacting sites were searched.", "eV": {"r²SCAN+rVV10": -0.83, "HSE06-D3(BJ)": -0.93, "rev-vdW-DF2": -0.69, "RPBE": 0.26, "ωB97M-V": -0.88, "r²SCAN+rVV10 on a finer k-mesh": -0.82, "r²SCAN+rVV10 in VASP": -0.84}, "agreement": "The slab's 4 methods with dispersion agree on the sign, and span 0.24 eV, or 29% of r²SCAN+rVV10's value. RPBE, without dispersion, has the opposite sign to r²SCAN+rVV10."}, {"quantity": "reaction energy", "definition": "The energy of the products apart less that of the reactants apart. It's negative where the step releases energy. The surface after was relaxed from this path's end, and may not be in its lowest form.", "eV": {"r²SCAN+rVV10": 1.69, "HSE06-D3(BJ)": 1.66, "rev-vdW-DF2": 1.68, "RPBE": 2.15, "ωB97M-V": 1.73, "r²SCAN+rVV10 on a finer k-mesh": 1.69, "r²SCAN+rVV10 in VASP": 1.69}, "agreement": "The slab's 4 methods with dispersion agree on the sign, and span 0.07 eV, or 4% of r²SCAN+rVV10's value. RPBE, without dispersion, has the same sign as r²SCAN+rVV10."}, {"quantity": "reaction energy to the lowest product found", "definition": "The same equation's energy, to the lowest product of a separate search over sites and conformers, which a learned potential proposed and DFT relaxed. No path to that product was calculated. This case's series take this value. Its route or site, before it relaxed: with the Ru set on three O of the face's, in a search over the places beside its anchor. In it O121 is bonded to Al107, Al100 and Ru155; Ru155 is bonded to O121, C170, C166, C169, C168, C167, O128 and O113.", "eV": {"r²SCAN+rVV10": 1.45, "HSE06-D3(BJ)": 1.44, "rev-vdW-DF2": 1.45, "RPBE": 1.94, "ωB97M-V": 1.48, "r²SCAN+rVV10 on a finer k-mesh": 1.45, "r²SCAN+rVV10 in VASP": 1.45}, "agreement": "The slab's 4 methods with dispersion agree on the sign, and span 0.04 eV, or 3% of r²SCAN+rVV10's value. RPBE, without dispersion, has the same sign as r²SCAN+rVV10."}, {"quantity": "reaction energy before anything leaves", "definition": "The energy of the path's end less that of the reactants apart.", "eV": {"r²SCAN+rVV10": 2.53, "HSE06-D3(BJ)": 2.63, "rev-vdW-DF2": 2.52, "RPBE": 3.93, "ωB97M-V": 2.7, "r²SCAN+rVV10 on a finer k-mesh": 2.53, "r²SCAN+rVV10 in VASP": 2.51}, "agreement": "The slab's 4 methods with dispersion agree on the sign, and span 0.18 eV, or 7% of r²SCAN+rVV10's value. RPBE, without dispersion, has the same sign as r²SCAN+rVV10."}, {"quantity": "desorption energy of what leaves", "definition": "The energy of the products apart less that of the path's end. It includes the surface's relaxation afterwards, and no barrier to it was searched for.", "eV": {"r²SCAN+rVV10": -0.83, "HSE06-D3(BJ)": -0.97, "rev-vdW-DF2": -0.84, "RPBE": -1.79, "ωB97M-V": -0.97, "r²SCAN+rVV10 on a finer k-mesh": -0.84, "r²SCAN+rVV10 in VASP": -0.82}, "agreement": "The slab's 4 methods with dispersion agree on the sign, and span 0.14 eV, or 17% of r²SCAN+rVV10's value. RPBE, without dispersion, has the same sign as r²SCAN+rVV10.", "zero_point_term_to_add_eV": {"r²SCAN+rVV10": -0.04}}], "rate_constants": {"about": "log₁₀ of rates in s⁻¹ over one saddle at one site, by harmonic transition-state theory. Each takes its method's energies, and r²SCAN+rVV10's quantum vibrations of the atoms that the zero-point terms cover, with those under 50 cm⁻¹ raised to that. The spread is that of the methods with dispersion. It isn't the whole error, since tunnelling, other paths, anharmonic motion and the other atoms' entropy are left out. None is given where a barrier is too low for the theory, or from a molecule that the method binds by under 3kT. They haven't been checked against measurements, and aren't rates of growth or etching.", "tables": [{"of": "From the path's start over saddle 2. The molecule can desorb instead, so this doesn't rank gases by how readily they react.", "rates": [{"celsius": 100, "log10_per_second": {"r²SCAN+rVV10": -33.5, "HSE06-D3(BJ)": -37.4, "rev-vdW-DF2": -31.5, "RPBE": null, "ωB97M-V": -37.5}, "spread_in_decades": 6.0}, {"celsius": 200, "log10_per_second": {"r²SCAN+rVV10": -23.7, "HSE06-D3(BJ)": -26.7, "rev-vdW-DF2": -22.1, "RPBE": null, "ωB97M-V": -26.8}, "spread_in_decades": 4.7}, {"celsius": 300, "log10_per_second": {"r²SCAN+rVV10": -17.3, "HSE06-D3(BJ)": -19.8, "rev-vdW-DF2": -16.0, "RPBE": null, "ωB97M-V": -19.9}, "spread_in_decades": 3.9}, {"celsius": 400, "log10_per_second": {"r²SCAN+rVV10": -12.8, "HSE06-D3(BJ)": -14.9, "rev-vdW-DF2": -11.7, "RPBE": null, "ωB97M-V": -15.0}, "spread_in_decades": 3.3}]}]}, "notes": ["Where two minima follow each other on the path, the saddle between them wasn't located. They can differ in conformation or in bonding."], "states": {"about": "All of these are r²SCAN+rVV10's, unless a key names another method. An atom's number is its place in the cell, and a bonded neighbour is any atom within about 1.3 times the sum of the covalent radii, which at a saddle can be a mere contact. Energies count from the surface before the step, with any arriving gas far away. An imaginary wavenumber is from DFT's curvature along a direction that the optimiser's model gave, so its size is a lower limit. Stiff vibrations are the harmonic ones above 1300 cm⁻¹, of the atoms around the reacting bonds alone. A slab's gap and edges are those of the whole thin slab at its k-points, surface states and underside included, so they aren't the material's own. Where a molecule has no bound empty level, its LUMO is a state of its box. The dipole is the whole cell's, and is positive where its positive end is on top.", "in_order": [{"state": "the surface before the step", "is": "a minimum", "lengths_Å": {"O119–H140": 0.96}, "stiff_vibrations_per_cm": [3615, 3838], "bonded_neighbours_Å": {"O119": "H140 0.96, Al108 1.83, Al105 1.94", "O127": "H150 0.97, Al108 1.82, Al99 1.93", "H140": "O119 0.96"}, "bader_charges_e": {"O119": -1.43, "O127": -1.5, "H140": 0.56}, "gap_eV": {"r²SCAN+rVV10": 5.0, "HSE06-D3(BJ)": 5.69}, "band_edges_from_the_vacuum_eV": {"r²SCAN+rVV10": {"highest_filled": -5.57, "lowest_empty": -0.57}, "HSE06-D3(BJ)": {"highest_filled": -6.32, "lowest_empty": -0.63}}, "dipole_e_Å": 0.84}, {"state": "the arriving gas", "is": "a molecule of RuC₁₀H₁₀", "lengths_Å": {"Ru155–C156": 2.18, "Ru155–C157": 2.18, "Ru155–C158": 2.18, "Ru155–C159": 2.18, "Ru155–C160": 2.18}, "bonded_neighbours_Å": {"Ru155": "10 C at 2.18 to 2.18", "C156": "H161 1.08, C157 1.43, C160 1.43, Ru155 2.18", "C157": "H162 1.08, C156 1.43, C158 1.43, Ru155 2.18", "C158": "H163 1.08, C159 1.43, C157 1.43, Ru155 2.18", "C159": "H164 1.08, C158 1.43, C160 1.43, Ru155 2.18", "C160": "H165 1.08, C159 1.43, C156 1.43, Ru155 2.18"}, "bader_charges_e": {"Ru155": 0.66, "C156": -0.11, "C157": -0.11, "C158": -0.11, "C159": -0.11, "C160": -0.11}, "homo_lumo_gap_eV": {"r²SCAN+rVV10": 4.29, "HSE06-D3(BJ)": 5.16}}, {"state": "the path's start", "is": "a minimum", "energy_eV": -0.83, "lengths_Å": {"H140–C156": 3.38, "Ru155–O119": 4.71, "O119–H140": 0.96, "Ru155–O127": 4.56, "Ru155–C156": 2.2, "Ru155–C157": 2.18, "Ru155–C158": 2.17, "Ru155–C159": 2.18, "Ru155–C160": 2.2}, "bonded_neighbours_Å": {"O119": "H140 0.96, Al108 1.86, Al105 2.01", "O127": "H150 0.97, Al108 1.81, Al99 1.91", "H140": "O119 0.96", "Ru155": "10 C at 2.17 to 2.20", "C156": "H161 1.08, C157 1.43, C160 1.43, Ru155 2.20", "C157": "H162 1.08, C158 1.43, C156 1.43, Ru155 2.18", "C158": "H163 1.08, C159 1.43, C157 1.43, Ru155 2.17", "C159": "H164 1.08, C158 1.43, C160 1.43, Ru155 2.18", "C160": "H165 1.08, C159 1.43, C156 1.43, Ru155 2.20"}, "bader_charges_e": {"O119": -1.43, "O127": -1.5, "H140": 0.57, "Ru155": 0.64, "C156": -0.14, "C157": -0.12, "C158": -0.11, "C159": -0.12, "C160": -0.15, "sum over the atoms from the gas": 0.0}, "gap_eV": {"r²SCAN+rVV10": 4.13, "HSE06-D3(BJ)": 4.81}, "dipole_e_Å": 0.73}, {"state": "intermediate 1", "is": "a minimum", "energy_eV": -0.74, "lengths_Å": {"H140–C156": 2.64, "Ru155–O119": 3.97, "O119–H140": 0.97, "Ru155–O127": 4.77, "Ru155–C156": 2.18, "Ru155–C157": 2.18, "Ru155–C158": 2.18, "Ru155–C159": 2.18, "Ru155–C160": 2.18}}, {"state": "saddle 1", "is": "a saddle", "energy_eV": 2.54, "lengths_Å": {"H140–C156": 1.1, "Ru155–O119": 3.26, "O119–H140": 2.87, "Ru155–O127": 4.25, "Ru155–C156": 2.62, "Ru155–C157": 2.26, "Ru155–C158": 2.17, "Ru155–C159": 2.16, "Ru155–C160": 2.24}, "angles_deg": {"O119–H140–C156": 131, "Ru155–C156–H140": 92, "H140–O119–Ru155": 56, "C156–Ru155–O119": 77, "C157–Ru155–O119": 87, "C158–Ru155–O119": 124, "C159–Ru155–O119": 134, "C160–Ru155–O119": 99}, "imaginary_wavenumber_per_cm": 34, "bonded_neighbours_Å": {"O119": "Al108 1.80, Al105 1.93", "O127": "H150 0.97, Al108 1.82, Al99 1.92", "H140": "C156 1.10", "Ru155": "9 C at 2.12 to 2.26", "C156": "H140 1.10, H161 1.11, C160 1.50, C157 1.50", "C157": "H162 1.08, C158 1.40, C156 1.50, Ru155 2.26", "C158": "H163 1.08, C157 1.40, C159 1.44, Ru155 2.17", "C159": "H164 1.08, C160 1.41, C158 1.44, Ru155 2.16", "C160": "H165 1.08, C159 1.41, C156 1.50, Ru155 2.24"}, "bader_charges_e": {"O119": -1.54, "O127": -1.5, "H140": 0.2, "Ru155": 0.78, "C156": -0.02, "C157": -0.12, "C158": -0.1, "C159": -0.1, "C160": -0.12}, "gap_eV": {"r²SCAN+rVV10": 1.41, "HSE06-D3(BJ)": 2.29}, "dipole_e_Å": 1.78}, {"state": "intermediate 2", "is": "a minimum", "energy_eV": 2.5, "lengths_Å": {"H140–C156": 1.08, "Ru155–O119": 2.75, "O119–H140": 3.22, "Ru155–O127": 4.04, "Ru155–C156": 2.81, "Ru155–C157": 2.3, "Ru155–C158": 2.15, "Ru155–C159": 2.14, "Ru155–C160": 2.28}}, {"state": "saddle 2", "is": "a saddle", "energy_eV": 2.66, "lengths_Å": {"H140–C156": 1.08, "Ru155–O119": 2.4, "O119–H140": 3.36, "Ru155–O127": 3.75, "Ru155–C156": 3.11, "Ru155–C157": 2.97, "Ru155–C158": 2.5, "Ru155–C159": 2.12, "Ru155–C160": 2.3}, "angles_deg": {"O119–H140–C156": 102, "Ru155–C156–H140": 101, "H140–O119–Ru155": 72, "C156–Ru155–O119": 84, "C157–Ru155–O119": 94, "C158–Ru155–O119": 120, "C159–Ru155–O119": 133, "C160–Ru155–O119": 98}, "imaginary_wavenumber_per_cm": 70, "bonded_neighbours_Å": {"O119": "Al108 1.84, Al105 2.09", "O127": "H150 0.97, Al108 1.81, Al99 1.89", "H140": "C156 1.08", "Ru155": "8 C at 2.11 to 2.50", "C156": "H140 1.08, H161 1.11, C157 1.49, C160 1.51", "C157": "H162 1.08, C158 1.36, C156 1.49", "C158": "H163 1.08, C157 1.36, C159 1.46, Ru155 2.50", "C159": "H164 1.08, C160 1.41, C158 1.46, Ru155 2.12", "C160": "H165 1.08, C159 1.41, C156 1.51, Ru155 2.30"}, "bader_charges_e": {"O119": -1.49, "O127": -1.5, "H140": 0.14, "Ru155": 0.83, "C156": 0.03, "C157": -0.07, "C158": -0.09, "C159": -0.1, "C160": -0.11}, "gap_eV": {"r²SCAN+rVV10": 2.02, "HSE06-D3(BJ)": 3.13}, "dipole_e_Å": 1.37}, {"state": "the path's end", "is": "a minimum", "energy_eV": 2.53, "lengths_Å": {"H140–C156": 1.09, "Ru155–O119": 2.19, "O119–H140": 3.6, "Ru155–O127": 3.53, "Ru155–C156": 3.4, "Ru155–C157": 3.68, "Ru155–C158": 3.14, "Ru155–C159": 2.24, "Ru155–C160": 2.31}, "bonded_neighbours_Å": {"O119": "Al108 1.84, Al105 2.15, Ru155 2.19", "O127": "H150 0.97, Al108 1.81, Al99 1.90", "H140": "C156 1.09", "Ru155": "C167 2.13, C166 2.15, C169 2.15, C168 2.17, C170 2.21, C159 2.24, C160 2.31, O119 2.19", "C156": "H140 1.09, H161 1.10, C157 1.49, C160 1.51", "C157": "H162 1.08, C158 1.34, C156 1.49", "C158": "H163 1.08, C157 1.34, C159 1.47", "C159": "H164 1.08, C160 1.40, C158 1.47, Ru155 2.24", "C160": "H165 1.08, C159 1.40, C156 1.51, Ru155 2.31"}, "bader_charges_e": {"O119": -1.47, "O127": -1.5, "H140": 0.1, "Ru155": 0.83, "C156": 0.03, "C157": -0.05, "C158": -0.05, "C159": -0.09, "C160": -0.13}, "gap_eV": {"r²SCAN+rVV10": 1.9, "HSE06-D3(BJ)": 3.08}, "dipole_e_Å": 1.08}, {"state": "the surface after the step", "is": "a minimum", "lengths_Å": {"Ru155–O119": 2.08, "Ru155–O127": 3.63}, "stiff_vibrations_per_cm": [3636], "bonded_neighbours_Å": {"O119": "Al108 1.80, Al105 1.89, Ru155 2.08", "O127": "H150 0.97, Al108 1.81, Al99 1.91", "Ru155": "O119 2.08, O133 2.20, O122 2.38, C169 2.09, C170 2.10, C168 2.10, C166 2.10, C167 2.15"}, "bader_charges_e": {"O119": -1.5, "O127": -1.5, "Ru155": 0.91}, "gap_eV": {"r²SCAN+rVV10": 2.93, "HSE06-D3(BJ)": 4.1}, "band_edges_from_the_vacuum_eV": {"r²SCAN+rVV10": {"highest_filled": -4.25, "lowest_empty": -1.32}, "HSE06-D3(BJ)": {"highest_filled": -5.01, "lowest_empty": -0.91}}, "dipole_e_Å": 0.5, "other_bonds_since_the_reactants": "O122–Ru155 and O133–Ru155 formed"}, {"state": "the leaving gas", "is": "a molecule of C₅H₆", "lengths_Å": {"H140–C156": 1.1}, "bonded_neighbours_Å": {"H140": "C156 1.10", "C156": "H140 1.10, H161 1.10, C157 1.50, C160 1.50", "C157": "H162 1.08, C158 1.35, C156 1.50", "C158": "H163 1.08, C157 1.35, C159 1.46", "C159": "H164 1.08, C160 1.35, C158 1.46", "C160": "H165 1.08, C159 1.35, C156 1.50"}, "bader_charges_e": {"H140": 0.03, "C156": 0.02, "C157": -0.05, "C158": -0.04, "C159": -0.04, "C160": -0.05}, "homo_lumo_gap_eV": {"r²SCAN+rVV10": 4.15, "HSE06-D3(BJ)": 5.0}}]}, "structures": {"about": "Positions in Å of the reacting groups and the atoms that hold them, with the vacuum along +z. The slab is periodic in its plane, so two bonded atoms may be printed a cell apart. The minima and saddles are r²SCAN+rVV10's.", "the path's start": "Al99 -3.59 11.44 11.39; Al105 -2.71 6.75 11.37; Al108 -1.80 9.38 11.70; O119 -3.00 8.29 12.63; O127 -2.20 10.91 12.58; H140 -2.60 8.02 13.46; H150 -1.46 11.54 12.60; Ru155 -0.52 9.32 16.50; C156 -0.05 7.38 15.58; C157 -0.36 7.20 16.97; C158 0.60 7.93 17.73; C159 1.50 8.57 16.83; C160 1.10 8.23 15.49; H161 -0.58 6.94 14.75; H162 -1.16 6.60 17.36; H163 0.64 7.99 18.81; H164 2.34 9.19 17.10; H165 1.59 8.56 14.58; C166 -1.10 11.23 15.58; C167 -0.63 11.46 16.91; C168 -1.49 10.75 17.81; C169 -2.49 10.09 17.04; C170 -2.25 10.38 15.66; H171 -0.69 11.64 14.68; H172 0.23 12.06 17.19; H173 -1.39 10.73 18.89; H174 -3.29 9.48 17.43; H175 -2.85 10.08 14.82", "saddle 1": "Al99 -3.58 11.43 11.36; Al105 -2.73 6.80 11.45; Al108 -1.87 9.31 11.79; O119 -3.03 8.27 12.67; O127 -2.19 10.92 12.57; H140 -2.16 6.00 14.19; H150 -1.43 11.52 12.54; Ru155 -2.55 8.29 15.89; C156 -2.27 5.76 15.26; C157 -3.51 6.24 15.94; C158 -3.20 6.71 17.23; C159 -1.77 6.86 17.31; C160 -1.23 6.48 16.07; H161 -2.18 4.66 15.29; H162 -4.52 6.06 15.59; H163 -3.90 6.95 18.01; H164 -1.23 7.23 18.17; H165 -0.18 6.51 15.82; C166 -1.87 10.34 15.41; C167 -1.58 10.03 16.76; C168 -2.84 9.74 17.41; C169 -3.90 9.95 16.46; C170 -3.30 10.28 15.23; H171 -1.18 10.58 14.62; H172 -0.61 9.98 17.21; H173 -2.96 9.47 18.45; H174 -4.95 9.82 16.64; H175 -3.82 10.44 14.29", "saddle 2": "Al99 -3.58 11.44 11.35; Al105 -2.71 6.76 11.46; Al108 -1.87 9.30 11.83; O119 -2.97 8.28 12.88; O127 -2.18 10.94 12.53; H140 -2.43 5.16 14.02; H150 -1.43 11.54 12.50; Ru155 -2.68 8.41 15.26; C156 -2.38 5.32 15.09; C157 -3.69 5.65 15.73; C158 -3.49 6.56 16.73; C159 -2.10 6.98 16.72; C160 -1.51 6.45 15.55; H161 -2.02 4.37 15.53; H162 -4.63 5.18 15.48; H163 -4.24 6.91 17.43; H164 -1.58 7.41 17.57; H165 -0.44 6.47 15.36; C166 -1.87 10.39 15.23; C167 -1.64 9.78 16.49; C168 -2.93 9.53 17.09; C169 -3.93 10.01 16.19; C170 -3.29 10.56 15.07; H171 -1.12 10.73 14.53; H172 -0.68 9.55 16.93; H173 -3.11 9.07 18.04; H174 -5.00 9.92 16.32; H175 -3.80 10.89 14.18", "the path's end": "Al99 -3.58 11.44 11.35; Al105 -2.70 6.75 11.44; Al108 -1.85 9.32 11.82; O119 -2.93 8.31 12.91; O127 -2.19 10.94 12.54; H140 -2.84 4.93 14.19; H150 -1.43 11.55 12.52; Ru155 -2.64 8.53 15.08; C156 -2.39 5.14 15.15; C157 -3.34 5.13 16.30; C158 -3.11 6.18 17.11; C159 -2.00 6.97 16.56; C160 -1.66 6.45 15.31; H161 -1.65 4.33 15.30; H162 -4.11 4.38 16.44; H163 -3.64 6.41 18.02; H164 -1.31 7.50 17.21; H165 -0.69 6.60 14.85; C166 -2.12 10.59 15.33; C167 -1.80 9.85 16.51; C168 -3.03 9.35 17.05; C169 -4.07 9.72 16.16; C170 -3.52 10.55 15.14; H171 -1.41 11.08 14.68; H172 -0.82 9.72 16.94; H173 -3.14 8.77 17.95; H174 -5.11 9.44 16.26; H175 -4.08 10.92 14.29"}, "notes_on_the_results": {"doubts": ["What leaves is still bonded at the path's end (Ru155–C159), yet its leaving costs little or nothing. The surface's rearrangement afterwards probably hides that cost, so the desorption energy and the largest rise may be far too low."]}, "run_times": ["search for the step's paths with the learned potential PET-MAD and D3(BJ) (175 atoms): 13,140 s on 16 vCPUs (AMD EPYC).", "first guesses at the step's saddles with the learned potential PET-MAD and D3(BJ), 2 runs (175 atoms): 918 to 936 s each on 16 vCPUs (AMD EPYC).", "searches for saddles and their ends with a learned potential, and not DFT, 3 runs (175 atoms): 42 to 346 s each on one shared H100.", "relaxations with a learned potential, and not DFT, 2 runs (164 to 175 atoms): 33 to 48 s each on one shared H100.", "checks of the proposed structures with the learned potential PET-MAD and D3(BJ), 2 runs (175 atoms): 95 to 398 s each on 8 vCPUs (AMD EPYC).", "r²SCAN+rVV10 relaxation in our DFT code, with the learned potential PET-MAD choosing the steps, 12 runs (154 to 175 atoms): 34 to 186 s each on 16 vCPUs (AMD EPYC, Intel Xeon).", "r²SCAN+rVV10 single point in our DFT code, with a search for lower electronic states, 20 runs (154 to 175 atoms): 48 to 291 s each on 16 vCPUs (AMD EPYC).", "r²SCAN+rVV10 relaxation of a molecule in our DFT code, with the learned potential PET-MAD choosing the steps, 3 runs (11 to 21 atoms): 18 to 35 s each on 8 vCPUs (AMD EPYC, Intel Xeon).", "r²SCAN+rVV10 single point of a molecule in our DFT code, with a search for lower electronic states, 5 runs (11 to 21 atoms): 28 to 123 s each on 8 vCPUs (AMD EPYC, Intel Xeon).", "r²SCAN+rVV10 search for saddles and their ends in our DFT code, with the learned potential PET-MAD choosing the steps (175 atoms): 4,876 s on 16 vCPUs (AMD EPYC).", "search for the lowest product with the learned potential PET-MAD and D3(BJ) (175 atoms): 498 s on 16 vCPUs (Intel Xeon).", "relaxations with the learned potential PET-MAD and D3(BJ) (164 atoms): 261 s on 16 vCPUs (AMD EPYC).", "rev-vdW-DF2 single point in our DFT code, with a search for lower electronic states, 2 runs (154 to 164 atoms): 30 to 39 s each on 16 vCPUs (AMD EPYC).", "RPBE single point in our DFT code, with a search for lower electronic states, 2 runs (154 to 164 atoms): 27 to 55 s each on 16 vCPUs (AMD EPYC, Intel Xeon).", "HSE06-D3(BJ) single point in our DFT code, with a search for lower electronic states, 2 runs (154 to 164 atoms): 15 to 18 s each on one H100.", "ωB97M-V single point in our DFT code, with a search for lower electronic states (164 atoms): 28 s on one H100.", "rev-vdW-DF2 single point of a molecule in our DFT code, with a search for lower electronic states, 2 runs (11 to 21 atoms): 25 to 86 s each on 8 vCPUs (AMD EPYC, Intel Xeon).", "RPBE single point of a molecule in our DFT code, with a search for lower electronic states, 2 runs (11 to 21 atoms): 10 to 21 s each on 8 vCPUs (AMD EPYC).", "HSE06-D3(BJ) single point of a molecule in our DFT code, with a search for lower electronic states (21 atoms): 10 s on one H200.", "ωB97M-V single point of a molecule in our DFT code, with a search for lower electronic states (21 atoms): 18 s on one H200.", "HSE06-D3(BJ) single point of a molecule in our DFT code, with a search for lower electronic states (11 atoms): 21 s on 8 vCPUs (AMD EPYC).", "ωB97M-V single point of a molecule in our DFT code, with a search for lower electronic states (11 atoms): 60 s on 8 vCPUs (AMD EPYC).", "ωB97M-V single point in our DFT code, with a search for lower electronic states (154 atoms): 21 s on one H200.", "rev-vdW-DF2 single points on 5 structures in our DFT code, with a search for lower electronic states (175 atoms): 371 s on 16 vCPUs (AMD EPYC).", "RPBE single points on 5 structures in our DFT code, with a search for lower electronic states (175 atoms): 314 s on 16 vCPUs (AMD EPYC).", "HSE06-D3(BJ) single points on 5 structures in our DFT code, with a search for lower electronic states (175 atoms): 105 s on one H200.", "ωB97M-V single points on 5 structures in our DFT code, with a search for lower electronic states (175 atoms): 217 s on one H200.", "r²SCAN+rVV10 single points on 5 structures in our DFT code, with a search for lower electronic states (175 atoms): 1,562 s on 16 vCPUs (AMD EPYC).", "r²SCAN+rVV10 force constants by finite differences in our DFT code, 6 runs (154 to 175 atoms): 401 to 1,423 s each on 16 vCPUs (AMD EPYC).", "r²SCAN+rVV10 force constants by finite differences in our DFT code, 2 runs (11 to 21 atoms): 822 to 848 s each on 8 vCPUs (Intel Xeon)."]}